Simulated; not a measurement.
{"material": "amorphous SiO₂/largely crystalline HfO₂ with an oxide layer of P, at 3.6×10¹⁴ cations/cm²", "family": "thinner and thicker dipole layers between amorphous silica and largely crystalline hafnia", "design": {"dopant": "P", "codopant": null, "share": 50, "cations": 4}, "added_cations_1e14_per_cm2": {"P": 3.63}, "method": "Learned potentials made this structure. NEP89 quenched the two films, and PET-MAD relaxed them, and then, with every mass set to 25 u, melted the middle of the stack at 5000 K, held it at 3200 K for 4.5 ps, cooled it to 1400 K in 9 ps and then to 100 K, and relaxed it. r²SCAN at 500 eV (PAW, Γ point, dipole correction) then relaxed it for up to 12 steps, towards 0.12 eV/Å. Atoms tagged 0 stayed where the potentials put them, and those tagged 2 moved as one body. The undoped stacks' and crystalline oxides' values were calculated beforehand in the DFT code, with the same PAW files. A threshold shift is the vacuum step of a blank, which is the same stack with a layer of HfO₂, less this stack's. In trials with P alone, at eight cations a cell, no chain of bonds joined the silica to the hafnia in 3 of 16 cells. The shift of such a cell is that of two separate faces with the oxide between them, and not of a bonded gate stack. The blank's layer has as many cations as this one. What HSE06 adds to the blank is taken from a blank with eight. No cell was tested for whether bonds still join the silica to the hafnia.", "check_against_measurements": "At this dose the method failed its check. With La, Al and Y, mean shifts from the blank were 0.165 V off, where predicting no shift gives 0.166, though the three came out in the measured order. From the stack with no layer, which wasn't the check's zero, they were 0.05 V off. The measured values were interpolated or scaled from other doses, and the other elements and quantities are unchecked at this one. No measured shift was compared for P.", "limits": "There is no silicon channel, gate metal or fixed charge, and the layer was put at the interface by hand. The potentials have no explicit long-range electrostatics. PET-MAD's energies favour large dipoles more than r²SCAN's do, so it probably exaggerates differences between layers. The slab's free faces can set its gap. The melt's height is fixed by an assumed volume for each oxide, which the added thickness mostly repeats.", "note": "This is one small glass. Its step scatters from glass to glass by 0.6 to 1.2 V, depending on the layer, so only the mean of many is a prediction. A state's shares are as the DFT code divides it among the atoms, and another division would give other shares.", "zero_of_the_shifts": "The blank only adds HfO₂ to HfO₂, which should shift nothing, yet its vacuum step lies 0.21 ± 0.05 V from that of the stack with no layer, for an unknown cause. So the zero of these shifts is unsure by about that much, and those from the blank were mostly more negative than the measured ones.", "threshold_shift_of_all_cells_V": {"mean": -0.43, "standard_error": 0.091, "cells": 123, "mean_from_the_stack_with_no_layer": -0.207}, "r2SCAN": {"vacuum_step_hafnia_less_silica_eV": -2.118, "slab_gap_eV": 3.655, "highest_filled_state_shares": {"O": 0.95, "Si": 0.05, "Hf": 0.0, "P": 0.0}, "lowest_empty_state_shares": {"O": 0.41, "Si": 0.0, "Hf": 0.59, "P": 0.0}, "threshold_shift_V": 1.459, "largest_force_left_eV_per_angstrom": 0.071, "dopants": {"P": {"effective_coordination_number": 3.97, "oxygen_bond_angstrom": 1.538, "share_of_its_oxygens_on_Si": 0.38, "share_of_its_oxygens_on_Hf": 0.62}}, "Si_O_Si_bridges": 45, "oxygens_on_one_Si": 7, "O_O_bonds": 0}, "structure_from_the_learned_potentials": {"cell_angstrom": [10.5, 10.5, 28.0], "elements": "O O Si O O Si O O O O Si Si O Si O O Si Si Si O Si O O O Si Si O O O O Si Si O O O O Si O O O O O Si O Si Si O Si O O O O Si O O O O O O O O Si O Si Si Si O O Si O O O O O Hf O O O O O O Hf Hf Hf Hf O Hf Hf O O O O O O O Hf O Hf O O O O O O Hf O Hf Hf O O Hf O Hf O O O O O Hf Hf Hf O O Hf O O O Hf O O O Hf Hf O O Hf O O O O Hf Hf O O O O O P O O P O O P P O O O", "tags": "10011100110111100111001010010100011010000001010000110001011001111111010121122121211112211111222221211221122211222122111111112222111221221211222211111111111111", "positions_angstrom": [[10.329, 5.916, 10.566], [4.109, 6.675, 7.188], [1.584, 4.051, 7.711], [9.087, 8.312, 11.446], [7.126, 5.263, 11.146], [0.989, 4.735, 10.634], [2.352, 7.379, 5.435], [8.678, 5.124, 7.328], [3.704, 1.874, 10.056], [8.858, 3.244, 9.423], [1.629, 8.667, 6.156], [7.986, 4.736, 12.438], [0.758, 7.402, 12.528], [1.521, 8.968, 9.347], [7.605, 10.237, 11.739], [1.655, 8.47, 7.782], [7.398, 9.168, 8.244], [2.065, 7.014, 11.666], [9.086, 9.873, 10.745], [3.617, 2.553, 12.705], [3.836, 0.393, 6.013], [2.869, 3.189, 7.243], [3.392, 7.564, 12.456], [0.127, 3.354, 7.547], [3.359, 2.304, 14.281], [7.943, 5.652, 5.964], [7.91, 9.407, 5.144], [0.109, 9.501, 9.888], [6.96, 10.434, 7.324], [2.044, 7.664, 10.202], [5.672, 6.67, 7.608], [6.789, 10.482, 5.703], [5.194, 10.15, 5.463], [2.727, 10.039, 9.594], [5.168, 9.162, 11.764], [5.534, 3.272, 6.37], [9.858, 6.957, 11.787], [0.074, 8.82, 5.668], [6.182, 8.06, 8.304], [6.534, 6.389, 6.277], [7.602, 4.289, 5.092], [2.514, 9.981, 5.761], [3.943, 3.288, 6.014], [5.447, 10.477, 9.705], [9.007, 8.393, 5.87], [6.13, 10.478, 11.214], [3.984, 0.674, 7.619], [2.973, 6.073, 6.182], [8.116, 2.613, 6.995], [3.692, 1.853, 5.259], [0.39, 3.32, 11.131], [1.754, 4.441, 9.261], [9.042, 3.619, 7.843], [3.614, 4.779, 5.36], [7.008, 1.477, 5.059], [5.096, 6.747, 10.84], [8.846, 6.849, 5.317], [2.141, 5.389, 11.598], [8.505, 3.269, 12.027], [8.65, 8.45, 7.468], [5.913, 5.393, 8.576], [3.962, 0.493, 9.217], [9.547, 1.016, 10.897], [9.435, 2.614, 10.845], [4.489, 2.494, 11.326], [5.773, 5.284, 10.271], [9.017, 5.943, 12.747], [4.941, 3.993, 10.8], [7.038, 2.917, 5.829], [8.048, 9.774, 9.51], [1.665, 5.462, 6.933], [5.67, 1.455, 11.755], [0.491, 6.01, 22.935], [8.424, 5.82, 15.759], [2.815, 4.263, 18.706], [8.131, 7.751, 20.926], [5.411, 0.756, 21.121], [1.629, 3.717, 17.0], [8.175, 2.5, 22.88], [4.038, 9.568, 19.271], [0.486, 2.51, 22.94], [5.315, 9.562, 17.634], [2.832, 7.639, 18.774], [10.244, 6.01, 17.085], [5.043, 7.582, 15.349], [0.484, 9.513, 22.941], [6.883, 4.251, 22.508], [8.096, 7.737, 18.847], [9.351, 9.541, 19.272], [6.139, 0.849, 17.412], [6.843, 9.389, 18.915], [6.934, 6.142, 18.551], [8.131, 4.249, 20.922], [8.175, 9.496, 22.886], [5.41, 4.256, 21.118], [1.633, 7.761, 22.512], [0.16, 0.758, 21.124], [2.588, 0.797, 18.837], [2.881, 7.767, 20.925], [1.469, 2.577, 19.179], [9.134, 0.777, 17.343], [8.131, 0.748, 20.928], [5.41, 7.759, 21.12], [9.194, 2.413, 19.335], [5.363, 2.794, 17.136], [0.158, 7.761, 21.125], [4.295, 2.506, 21.407], [6.882, 7.751, 22.51], [4.002, 2.322, 18.956], [7.025, 3.811, 16.351], [1.631, 0.761, 22.515], [8.18, 5.995, 22.881], [9.546, 2.505, 21.409], [6.752, 2.795, 18.779], [5.734, 2.504, 22.935], [2.926, 9.512, 22.885], [4.21, 4.333, 17.369], [9.47, 4.259, 17.593], [7.898, 4.44, 18.853], [0.01, 9.692, 17.537], [10.471, 2.442, 17.736], [0.668, 5.284, 15.371], [4.049, 7.842, 17.159], [7.749, 0.88, 18.807], [2.882, 4.259, 20.922], [2.932, 6.011, 22.876], [2.929, 2.514, 22.883], [9.548, 6.005, 21.408], [3.513, 0.116, 16.867], [9.499, 7.889, 17.226], [3.824, 5.983, 19.381], [9.544, 9.508, 21.412], [6.88, 0.751, 22.512], [6.365, 8.636, 16.172], [5.738, 6.004, 22.932], [4.298, 6.008, 21.403], [9.394, 6.121, 19.268], [0.16, 4.256, 21.124], [1.534, 9.272, 18.766], [1.165, 0.873, 17.407], [1.636, 4.258, 22.51], [4.294, 9.508, 21.41], [5.733, 9.504, 22.938], [2.881, 0.765, 20.928], [5.895, 5.801, 15.515], [7.227, 4.508, 13.896], [1.522, 6.204, 18.101], [1.104, 3.824, 15.524], [2.565, 0.864, 14.627], [1.466, 9.392, 15.857], [4.896, 7.694, 12.073], [4.582, 2.395, 15.292], [3.765, 9.184, 14.83], [2.778, 10.104, 15.549], [7.204, 5.017, 15.388], [5.641, 7.295, 13.322], [10.5, 2.792, 15.533], [2.242, 3.51, 14.539]]}, "structure_after_r2SCAN": {"cell_angstrom": [10.5, 10.5, 28.0], "elements": "O O Si O O Si O O O O Si Si O Si O O Si Si Si O Si O O O Si Si O O O O Si Si O O O O Si O O O O O Si O Si Si O Si O O O O Si O O O O O O O O Si O Si Si Si O O Si O O O O O Hf O O O O O O Hf Hf Hf Hf O Hf Hf O O O O O O O Hf O Hf O O O O O O Hf O Hf Hf O O Hf O Hf O O O O O Hf Hf Hf O O Hf O O O Hf O O O Hf Hf O O Hf O O O O Hf Hf O O O O O P O O P O O P P O O O", "tags": "10011100110111100111001010010100011010000001010000110001011001111111010121122121211112211111222221211221122211222122111111112222111221221211222211111111111111", "positions_angstrom": [[10.36, 5.958, 10.58], [4.109, 6.675, 7.188], [1.584, 4.051, 7.711], [9.171, 8.38, 11.5], [7.167, 5.355, 11.089], [1.002, 4.756, 10.633], [2.352, 7.379, 5.435], [8.678, 5.124, 7.328], [3.725, 1.913, 9.968], [8.854, 3.266, 9.427], [1.629, 8.667, 6.156], [7.988, 4.806, 12.385], [0.814, 7.398, 12.558], [1.542, 8.99, 9.342], [7.586, 10.252, 11.72], [1.655, 8.47, 7.782], [7.398, 9.168, 8.244], [2.101, 7.019, 11.662], [9.11, 9.902, 10.743], [3.555, 2.686, 12.52], [3.836, 0.393, 6.013], [2.869, 3.189, 7.243], [3.459, 7.528, 12.448], [0.127, 3.354, 7.547], [3.226, 2.491, 14.068], [7.943, 5.652, 5.964], [7.91, 9.407, 5.144], [0.141, 9.552, 9.881], [6.96, 10.434, 7.324], [2.062, 7.693, 10.216], [5.672, 6.67, 7.608], [6.789, 10.482, 5.703], [5.194, 10.15, 5.463], [2.764, 10.039, 9.604], [5.106, 9.207, 11.644], [5.534, 3.272, 6.37], [9.905, 6.998, 11.805], [0.074, 8.82, 5.668], [6.182, 8.06, 8.304], [6.534, 6.389, 6.277], [7.602, 4.289, 5.092], [2.514, 9.981, 5.761], [3.943, 3.288, 6.014], [5.49, 10.535, 9.656], [9.007, 8.393, 5.87], [6.125, 10.52, 11.18], [3.984, 0.674, 7.619], [2.973, 6.073, 6.182], [8.116, 2.613, 6.995], [3.692, 1.853, 5.259], [0.38, 3.358, 11.15], [1.752, 4.443, 9.261], [9.042, 3.619, 7.843], [3.614, 4.779, 5.36], [7.008, 1.477, 5.059], [5.095, 6.779, 10.738], [8.846, 6.849, 5.317], [2.174, 5.398, 11.581], [8.49, 3.324, 12.017], [8.65, 8.45, 7.468], [5.913, 5.393, 8.576], [3.982, 0.5, 9.199], [9.538, 1.049, 10.919], [9.431, 2.649, 10.849], [4.507, 2.539, 11.227], [5.808, 5.317, 10.231], [9.03, 5.988, 12.74], [5.015, 4.016, 10.75], [7.038, 2.917, 5.829], [8.078, 9.742, 9.51], [1.665, 5.462, 6.933], [5.64, 1.483, 11.735], [0.333, 6.24, 22.583], [8.239, 6.077, 15.574], [2.637, 4.536, 18.363], [7.973, 7.981, 20.574], [5.253, 0.985, 20.769], [1.517, 3.915, 16.661], [8.018, 2.729, 22.529], [3.884, 9.777, 18.933], [0.328, 2.74, 22.588], [5.181, 9.778, 17.308], [2.679, 7.876, 18.442], [10.111, 6.252, 16.767], [4.917, 7.748, 15.076], [0.326, 9.742, 22.59], [6.725, 4.48, 22.156], [7.935, 7.947, 18.488], [9.188, 9.796, 18.918], [6.032, 1.045, 17.083], [6.679, 9.588, 18.606], [6.777, 6.351, 18.277], [7.973, 4.478, 20.571], [8.018, 9.726, 22.535], [5.252, 4.485, 20.766], [1.475, 7.991, 22.16], [0.003, 0.988, 20.772], [2.422, 1.003, 18.493], [2.723, 7.996, 20.574], [1.32, 2.792, 18.835], [8.994, 1.002, 16.982], [7.973, 0.977, 20.576], [5.252, 7.988, 20.768], [9.052, 2.633, 18.977], [5.186, 2.982, 16.952], [0.001, 7.99, 20.774], [4.137, 2.736, 21.055], [6.724, 7.981, 22.159], [3.863, 2.509, 18.623], [6.916, 4.066, 16.281], [1.473, 0.99, 22.164], [8.022, 6.225, 22.529], [9.388, 2.735, 21.058], [6.594, 2.969, 18.558], [5.576, 2.734, 22.583], [2.769, 9.742, 22.534], [4.08, 4.57, 17.104], [9.392, 4.493, 17.288], [7.745, 4.628, 18.476], [-0.141, 9.92, 17.174], [10.335, 2.658, 17.381], [0.56, 5.522, 15.064], [3.896, 8.049, 16.842], [7.627, 1.072, 18.468], [2.724, 4.488, 20.57], [2.774, 6.24, 22.524], [2.771, 2.743, 22.532], [9.39, 6.234, 21.057], [3.371, 0.305, 16.569], [9.364, 8.125, 16.896], [3.671, 6.233, 19.044], [9.386, 9.737, 21.061], [6.722, 0.98, 22.161], [6.241, 8.782, 15.908], [5.58, 6.234, 22.58], [4.141, 6.237, 21.052], [9.25, 6.358, 18.908], [0.002, 4.485, 20.772], [1.369, 9.507, 18.432], [1.023, 1.087, 17.048], [1.478, 4.488, 22.158], [4.136, 9.738, 21.059], [5.575, 9.733, 22.587], [2.724, 0.994, 20.577], [5.71, 5.944, 15.323], [7.131, 4.61, 13.796], [1.404, 6.4, 17.774], [0.976, 4.058, 15.201], [2.413, 1.06, 14.358], [1.351, 9.563, 15.544], [4.933, 7.73, 11.957], [4.414, 2.592, 15.114], [3.675, 9.396, 14.536], [2.656, 10.289, 15.244], [7.049, 5.219, 15.235], [5.772, 7.38, 13.155], [10.357, 3.044, 15.187], [2.123, 3.725, 14.237]]}, "run_times": ["melt and quench of 2 cells with the learned potential PET-MAD, 64 runs (158 atoms): 2,179 to 6,415 s each on 4 vCPUs (AMD EPYC, Intel Xeon).", "r²SCAN relaxation, 128 runs (158 atoms): 103 to 735 s each on 16 vCPUs (AMD EPYC, Intel Xeon).", "HSE06 single point, 4 runs (158 atoms): 361 to 470 s each on 16 vCPUs (AMD EPYC)."]}